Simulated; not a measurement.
{"series": "Exchange of OMe in M(OMe)4 with H2O, in the gas", "what_changes": "the central atom, M", "about": "These values are gathered from the members' own records, and the series may have further members that aren't given here. A pair of members is compared in the methods that have both. The methods disagree on it if two put it in opposite orders, each by more than any stated margin, and it's otherwise too close to tell if one is within that margin. Signs are counted likewise. A percentage is null where the mean size is within the margin. Agreement between methods doesn't show that they're right.", "quantities": [{"quantity": "the reaction's enthalpy at 298 K, in kJ/mol", "methods_and_checks": ["Single points, in Gaussian bases, on PBE0-D3(BJ) structures, with shared vibrational and spin–orbit terms. CCSD(T) is in a triple-zeta basis, with MP2's correction to quadruple zeta. A member may never have been made. The check that follows covers only the members that are marked as within it. On 30 measured exchange enthalpies (nearly all the mean, per ligand, of replacing all of a centre's halides, methyls or hydrides with HF or water), ωB97M-V is off by a mean of 5 kJ/mol (11%), and passes the marks that were set beforehand."], "members": [{"member": "Ti(OMe)4", "ωB97M-V": 8.9, "PBE0-D3(BJ)": 11.2, "r²SCAN-D4": 11.6, "ωB97M(2)": 11.7, "CCSD(T)": 13.1}, {"member": "Zr(OMe)4", "ωB97M-V": 8.0, "PBE0-D3(BJ)": 10.7, "r²SCAN-D4": 10.4, "ωB97M(2)": 10.3, "CCSD(T)": 11.8}, {"member": "Hf(OMe)4", "ωB97M-V": 7.4, "PBE0-D3(BJ)": 9.2, "r²SCAN-D4": 8.7, "ωB97M(2)": 10.0, "CCSD(T)": 11.1}, {"member": "V(OMe)4", "ωB97M-V": 10.6, "PBE0-D3(BJ)": 13.3, "r²SCAN-D4": 15.4, "ωB97M(2)": 13.6, "CCSD(T)": 15.1}, {"member": "Si(OMe)4", "ωB97M-V": 3.5, "PBE0-D3(BJ)": 2.4, "r²SCAN-D4": 2.3, "ωB97M(2)": 3.7, "CCSD(T)": 4.6}, {"member": "Ge(OMe)4", "ωB97M-V": 1.7, "PBE0-D3(BJ)": 0.6, "r²SCAN-D4": 1.1, "ωB97M(2)": 2.6, "CCSD(T)": 3.9}, {"member": "Sn(OMe)4", "ωB97M-V": -2.1, "PBE0-D3(BJ)": -2.3, "r²SCAN-D4": -2.0, "ωB97M(2)": -1.1, "CCSD(T)": 0.6}], "agreement": {"margin": 4.0, "all methods": {"on_each_member's_sign": {"agree": 4, "disagree": 0, "too_close_to_tell": 3}, "on_each_pair's_order": {"agree": 11, "disagree": 0, "too_close_to_tell": 10}}, "PBE0-D3(BJ) against ωB97M-V": {"on_each_member's_sign": {"agree": 4, "disagree": 0, "too_close_to_tell": 3}, "on_each_pair's_order": {"agree": 12, "disagree": 0, "too_close_to_tell": 9}, "mean_difference": 1.01, "mean_absolute_difference_as_percent_of_the_mean_size": 28.2, "mean_absolute_difference_in_changes_between_members_as_percent_of_their_mean_size": 37.7}, "r²SCAN-D4 against ωB97M-V": {"on_each_member's_sign": {"agree": 4, "disagree": 0, "too_close_to_tell": 3}, "on_each_pair's_order": {"agree": 12, "disagree": 0, "too_close_to_tell": 9}, "mean_difference": 1.36, "mean_absolute_difference_as_percent_of_the_mean_size": 31.0, "mean_absolute_difference_in_changes_between_members_as_percent_of_their_mean_size": 47.2}, "ωB97M(2) against ωB97M-V": {"on_each_member's_sign": {"agree": 4, "disagree": 0, "too_close_to_tell": 3}, "on_each_pair's_order": {"agree": 12, "disagree": 0, "too_close_to_tell": 9}, "mean_difference": 1.83, "mean_absolute_difference_as_percent_of_the_mean_size": 30.3, "mean_absolute_difference_in_changes_between_members_as_percent_of_their_mean_size": 24.2}, "CCSD(T) against ωB97M-V": {"on_each_member's_sign": {"agree": 4, "disagree": 0, "too_close_to_tell": 3}, "on_each_pair's_order": {"agree": 11, "disagree": 0, "too_close_to_tell": 10}, "mean_difference": 3.17, "mean_absolute_difference_as_percent_of_the_mean_size": 52.6, "mean_absolute_difference_in_changes_between_members_as_percent_of_their_mean_size": 26.8}}}, {"quantity": "the saddle point's enthalpy over the separate reactants at 298 K, in kJ/mol", "methods_and_checks": ["Single points, in Gaussian bases, on PBE0-D3(BJ) structures, with shared vibrational and spin–orbit terms. CCSD(T) is in a triple-zeta basis, with MP2's correction to quadruple zeta. A member may never have been made. The check that follows covers only the members that are marked as within it. A check on 9 measured activation energies (of β-hydride elimination from alkyls of B, Al and Ga, and of the decay of SiH4, Si2H6 and GeH4) missed its marks, as only 5 gave a saddle in PBE0. With ωB97M-V added for such saddles, 9 of the same cases give one, and ωB97M-V is off by a mean of 10 kJ/mol (6.3%), and most on Si2H6, whose saddle lies under its products. Its changes between like molecules are 83% off, and too few are clear for a verdict. Any complex of the two reactants isn't calculated here. Where a Lewis acid meets a base such as NH3 or H2O, the barrier from their complex can be higher by 100 kJ/mol or more."], "members": [{"member": "Ti(OMe)4", "note": "In enthalpy the saddle lies below the separate products, so parting those takes more than this barrier.", "ωB97M-V": 8.6, "PBE0-D3(BJ)": 6.3, "r²SCAN-D4": -3.5, "ωB97M(2)": 7.9, "CCSD(T)": 5.7}, {"member": "Zr(OMe)4", "note": "The saddle lies below the separate reactants, which first bind to each other. In enthalpy the saddle lies below the separate products, so parting those takes more than this barrier.", "ωB97M-V": -7.2, "PBE0-D3(BJ)": -10.1, "r²SCAN-D4": -18.7, "ωB97M(2)": -5.1, "CCSD(T)": -6.2}, {"member": "Hf(OMe)4", "note": "The saddle lies below the separate reactants, which first bind to each other. In enthalpy the saddle lies below the separate products, so parting those takes more than this barrier.", "ωB97M-V": -9.0, "PBE0-D3(BJ)": -11.1, "r²SCAN-D4": -18.3, "ωB97M(2)": -7.6, "CCSD(T)": -5.9}, {"member": "V(OMe)4", "ωB97M-V": 17.6, "PBE0-D3(BJ)": 16.2, "r²SCAN-D4": 7.1, "ωB97M(2)": 15.6, "CCSD(T)": 14.1}, {"member": "Si(OMe)4", "ωB97M-V": 86.7, "PBE0-D3(BJ)": 82.8, "r²SCAN-D4": 76.7, "ωB97M(2)": 90.7, "CCSD(T)": 93.0}, {"member": "Ge(OMe)4", "ωB97M-V": 50.9, "PBE0-D3(BJ)": 46.8, "r²SCAN-D4": 35.3, "ωB97M(2)": 54.5, "CCSD(T)": 58.0}, {"member": "Sn(OMe)4", "note": "The saddle lies below the separate reactants, which first bind to each other. In enthalpy the saddle lies below the separate products, so parting those takes more than this barrier.", "ωB97M-V": -16.4, "PBE0-D3(BJ)": -19.9, "r²SCAN-D4": -31.2, "ωB97M(2)": -13.5, "CCSD(T)": -11.8}], "agreement": {"margin": 4.0, "all methods": {"on_each_member's_sign": {"agree": 6, "disagree": 0, "too_close_to_tell": 1}, "on_each_pair's_order": {"agree": 20, "disagree": 0, "too_close_to_tell": 1}}, "PBE0-D3(BJ) against ωB97M-V": {"on_each_member's_sign": {"agree": 7, "disagree": 0}, "on_each_pair's_order": {"agree": 20, "disagree": 0, "too_close_to_tell": 1}, "mean_difference": -2.89, "mean_absolute_difference_as_percent_of_the_mean_size": 10.3, "mean_absolute_difference_in_changes_between_members_as_percent_of_their_mean_size": 2.8}, "r²SCAN-D4 against ωB97M-V": {"on_each_member's_sign": {"agree": 6, "disagree": 0, "too_close_to_tell": 1}, "on_each_pair's_order": {"agree": 20, "disagree": 0, "too_close_to_tell": 1}, "mean_difference": -12.0, "mean_absolute_difference_as_percent_of_the_mean_size": 42.7, "mean_absolute_difference_in_changes_between_members_as_percent_of_their_mean_size": 6.6}, "ωB97M(2) against ωB97M-V": {"on_each_member's_sign": {"agree": 7, "disagree": 0}, "on_each_pair's_order": {"agree": 20, "disagree": 0, "too_close_to_tell": 1}, "mean_difference": 1.61, "mean_absolute_difference_as_percent_of_the_mean_size": 8.5, "mean_absolute_difference_in_changes_between_members_as_percent_of_their_mean_size": 6.2}, "CCSD(T) against ωB97M-V": {"on_each_member's_sign": {"agree": 7, "disagree": 0}, "on_each_pair's_order": {"agree": 20, "disagree": 0, "too_close_to_tell": 1}, "mean_difference": 2.24, "mean_absolute_difference_as_percent_of_the_mean_size": 14.5, "mean_absolute_difference_in_changes_between_members_as_percent_of_their_mean_size": 11.9}}}]}